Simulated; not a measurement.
{"formula": "BaSrBiF2", "space_group": "I4mm", "property": "orbital make-up of the electronic states", "method": {"name": "r²SCAN+rVV10, with Löwdin's projections of the states", "program": "our DFT code", "known_error": "In our tests on 61 crystals, our DFT code and VASP agreed within 0.05 eV on a centre and 1 point on a share nine times in ten, but another choice of orbitals often changes a share by 10 to 60% of itself, and typically moves a centre by 0.1 eV, or by 0.3 for an early metal's d and 0.7 for a metal's p."}, "notes": ["Our DFT code projects the states on free atoms' orbitals, made orthogonal by Löwdin's method, and our own script averages over energy, so counts and shares are approximate.", "A shell's centre is the mean energy of the middle 80% of its filled states, over all its element's atoms, and its marks are the means around their 10% and 90% points. Its count includes its share of the bonds, so a formally empty shell has one too.", "What a shell has below the lowest energy that is counted, as in the 2s bands of N, O and F, is left out, so its count can be short.", "Energies are from the Fermi level, and states are counted down to −12 eV, or −17 for Ba 5p and Bi 6s. A shell may have gaps between its marks, so its centre is a mean and needn't be a level. Weight in a distant band can pull a mark far out, and the centre too.", "Densities of states are of both spins, and are converged to about 5%, except beside narrow peaks and in dips. Those at the Fermi level are averaged over about 0.1 eV, so beside a steep edge they take in its tail.", "The rest of the states lies in shells that aren't named, such as most elements' outer s, or in no orbital, as between the atoms. Most metals' empty p shells aren't projected on, so their neighbours' counts and shares take in part of that weight.", "The empty d shells of Ba and Sr are projected on for the shares, and not for the counts.", "The d shells of Ba and Sr are wide enough to take in part of the neighbours' states, so their weight at the Fermi level can be too high.", "These states are calculated without spin–orbit coupling, which would split Ba 5p and Bi 6p."], "values": {"filled_shells": {"Ba 5p": {"electrons_per_atom": 6.0, "centre_eV": -13.66, "lower_mark_eV": -13.9, "upper_mark_eV": -12.6}, "Bi 6s": {"electrons_per_atom": 1.9, "centre_eV": -10.18, "lower_mark_eV": -10.5, "upper_mark_eV": -9.8}, "Bi 6p": {"electrons_per_atom": 4.3, "centre_eV": -1.51, "lower_mark_eV": -2.4, "upper_mark_eV": -0.6}, "F 2p": {"electrons_per_atom": 5.7, "centre_eV": -6.48, "lower_mark_eV": -6.9, "upper_mark_eV": -6.0}}, "states_at_the_fermi_level_per_eV_per_atom": 0.16, "mean_states_per_eV_per_atom_in_ranges_from_the_fermi_level": {"−1.5 to 0 eV": 0.36, "−0.3 to 0 eV": 0.16, "0 to 0.3 eV": 0.17, "0 to 1.5 eV": 0.13}, "shares_at_the_fermi_level_percent": {"Bi 6p": 73, "Ba 5d": 11, "Sr 4d": 9, "Bi 6s": 2, "F 2p": 1, "the rest": 5}, "states_at_the_fermi_level_per_eV_per_atom_of_its_element": {"Ba 5d": 0.084, "Sr 4d": 0.072, "Bi 6s": 0.012, "Bi 6p": 0.58, "F 2p": 0.003}}, "structure": {"cell": {"a": 4.145, "c": 14.808}, "sites": [["Ba", "2a", 0, 0, 0], ["Sr", "2a", 0, 0, 0.3009], ["Bi", "2a", 0, 0, 0.6554], ["F", "4b", 0, 0.5, 0.3918]], "relaxed_in": "r²SCAN+rVV10", "starting_structure": "a calculated one from the Alexandria database"}, "ground_state": {"method": "r²SCAN+rVV10", "program": "our DFT code", "energy_above_hull_meV_per_atom": 40, "magnetic_order": "none"}, "notes_on_the_results": {"notes": ["Within 1.5 eV of the Fermi level the density of states, per eV and atom and averaged over about 0.1 eV, is highest (1.21) at −1.20 eV. It stays above half of that from −1.38 to −1.07 eV. Within 1.5 eV of the Fermi level it is lowest (0.000) at +1.40 eV."]}, "run_times": {"this_property": ["Our DFT code, r²SCAN+rVV10 single point with density of states, 2 runs (5 atoms, 9×9×9 k-mesh, 17×17×17 k-mesh for the density of states): 18 to 28 s each on 16 vCPUs (AMD EPYC).", "Of these, the runs added for the analysis of the shells (methods run: r²SCAN+rVV10) used 7.5 vCPU-minutes.", "Of these, the runs added for the analysis of the Fermi level (methods run: r²SCAN+rVV10) used 4.8 vCPU-minutes.", "A calculation may also rest on runs that weren't added for it."]}}